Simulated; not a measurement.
{"formula": "KMnICl2", "space_group": "P2_1/m", "property": "magnetic ordering temperature, exchange couplings and magnons", "method": {"name": "r²SCAN+U+rVV10 (U = 1.7 eV on Mn) fit to collinear orders' energies, with a classical Monte Carlo", "program": "The DFT code and UppASD 6.0.2", "known_error": "On oxides and fluorides with a U it was mostly too low, and came within a quarter of the measured ordering temperature for 7 of 9 in our first test but only 1 of 11 in a second, where it gave 0.1 to 2 times the measured one, and it was far too high for a ferromagnetic iodide."}, "notes": ["The couplings are from the energies of collinear orders, with the relaxed crystal held. 14 runs were made, in cells of up to 20 atoms. The k-meshes have 16 to 32 points.", "The Curie–Weiss temperature is much rougher than an ordering temperature, and can have the wrong sign where couplings compete.", "A coupling's neighbours are the number of such pairs that an atom of its first site has, on average.", "With the same couplings, quantum spins S would have mean-field and Curie–Weiss temperatures (S + 1)/S times as large as these classical ones.", "With a U the couplings and magnons may still be too strong. Classical spins order too low, which can hide that in the temperature.", "The values leave out spin–orbit coupling.", "The remaining notes are on the crystal's structure and ground state.", "In our tests on five chlorides and bromides, the gap in r²SCAN with a U was up to 1.5 eV too narrow.", "With spin–orbit coupling a gap in r²SCAN+U+rVV10 is usually too narrow, so it needn't be nearer the real one than the gap without.", "r²SCAN+U+rVV10 can choose the wrong magnetic order, or give one to a crystal that really has none."], "caution": "Some of these results are doubtful; see the notes after them.", "values": {"neel_temperature_K": null, "mean_field_temperature_K": 51, "curie_weiss_temperature_K": -55, "model_keeps_the_order": true, "magnon_bandwidth_meV": 5.5, "fastest_magnon_speed_km_per_s": 4.2, "mean_spins_with_what_they_induce_μB": {"Mn": 5.0}, "chief_couplings": [{"pair": "Mn–Mn", "distance_Å": 3.9, "neighbours": 2, "spins": "half opposed", "J_meV": -0.23}, {"pair": "Mn–Mn", "distance_Å": 5.23, "neighbours": 2, "spins": "opposed", "J_meV": -6.5}, {"pair": "Mn–Mn", "distance_Å": 5.28, "neighbours": 2, "spins": "half opposed", "J_meV": -0.34}, {"pair": "Mn–Mn", "distance_Å": 7.27, "neighbours": 2, "spins": "opposed", "J_meV": -0.07}]}, "structure": {"cell": {"a": 8.385, "b": 5.226, "c": 7.27, "beta": 92.74}, "sites": [["K", "2e", 0.1619, 0.25, 0.276], ["Mn", "2e", 0.4495, 0.25, 0.8071], ["I", "2e", 0.1248, 0.25, 0.7694], ["Cl", "2e", 0.5256, 0.25, 0.139], ["Cl", "2e", 0.6602, 0.25, 0.609]], "relaxed_in": "r²SCAN+U+rVV10 (U = 1.7 eV on Mn)", "starting_structure": "a calculated one from the Alexandria database"}, "ground_state": {"method": "r²SCAN+U+rVV10", "program": "dft", "energy_above_hull_meV_per_atom": 62, "magnetic_order": "antiferromagnetic"}, "notes_on_the_results": {"notes": ["They are fitted to E = −Σ J e·e over pairs of unit vectors, so a positive J favours parallel spins. There are 5 couplings, out to 8.4 Å, which take in those of longer bonds. Of the couplings, 1 is too small to tell from none, and taken as none. The fit misses the energies by 0.02 meV per spin, where those energies span 14 meV per spin.", "All of one atom's couplings add up to: Mn +13.1 meV. In such a sum each counts as positive where it favours this order. In the model, parallel spins lie 14 meV per spin above this order, with the structure held.", "In the model this order is stable against every small turn, so no spiral, canting or other order lies lower.", "In a classical Monte Carlo (UppASD) it orders at 5.6 K, against 51 K in mean field. Its couplings of over a twentieth of the strongest join the spins only into chains. The Monte Carlo's figure then rests on what little holds the order together, and on the shape of the sample that was simulated, so it isn't given as a value. Whether and where the real crystal orders would also depend on quantum fluctuations and on the anisotropy, which is left out.", "The magnons are from linear spin-wave theory without anisotropy. The lowest branch's long waves travel at up to 3.8 km/s. Another branch, with little or no gap, reaches 4.2 km/s, by the same theory in our own scripts. The second is taken as the magnons' speed.", "The remaining notes are on the crystal's structure and ground state.", "The crystal's relaxation moved far from the starting structure."]}, "run_times": {"this_property": ["r²SCAN+U+rVV10 single point, 12 runs (20 atoms, spin-polarised): from 6 s to 16 s (both of those: 18 k-points) on 16 vCPUs, summing to 2.0 min.", "r²SCAN+U+rVV10 single point, 2 runs (10 atoms, 32 k-points, spin-polarised): 17 to 21 s each on 4 vCPUs (Intel Xeon).", "UppASD, classical Heisenberg Monte Carlo temperature scan with the model's ground state and spin waves (4 spins and 16 couplings per cell, supercells of some thousands of spins): 23 s on 16 vCPUs (AMD EPYC).", "Together these used 41 vCPU-minutes."]}}